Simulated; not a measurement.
{"formula": "CdS", "space_group": "P6_3mc", "property": "a dopant's or impurity's charge states, levels and formation energy", "of": {"defect": "interstitial Mn"}, "series": ["Guests between the atoms in CdS (P6_3mc)", "Mn between the atoms in different crystals"], "results": {"r²SCAN+rVV10": {"method": {"name": "r²SCAN+rVV10 supercell at one k-point, searched from several starting structures in PBEsol, corrected for its size, and set against HSE06's band edges, with the energies of the states that are stable or nearly so from a larger supercell of 96 atoms", "program": "VASP 6.6.1 for the supercells and the alignment of the band edges, and our DFT code for the host's permittivities, gap in HSE06 and competing phases, with our own scripts for the search, the relaxations and the size correction", "known_error": "As it's run here, against 10 measured levels of interstitials (all in Si or Ge), this method was 0.08 eV off on average, or 7% of the gap (18% at worst), where guessing mid-gap is 27% off. Any that it didn't find in the gap (2) count as at its edge. That passed our mark. The tests of the method as it's run here weren't blind: the calculation, and our rules for which values count, were refined after results on those cases had been seen, though nothing was fitted to them. Formation energies were checked only for 8 interstitial 3d metals in Si, and were 0.43 eV (16%) from measured ones on average, and mostly too low.", "formation_energies": "They are VASP's, all lowered by 0.04 eV, which is our DFT code's difference from it on single points at a charge of +2, each with its own elements. That is because VASP's PAW files here are lighter."}, "values": {"host_band_gap_in_HSE06_eV": 2.23, "stable_charges": [2, 1, 0], "further_charges_may_be_stable": true, "transition_levels": [{"charges": "+2/+1", "above_valence_band_eV": 1.96, "below_conduction_band_eV": 0.26}, {"charges": "+1/0", "above_valence_band_eV": null, "below_conduction_band_eV": null}], "formation_energy_with_fermi_level_at_valence_band_top_eV": {"+2": -1.49, "+1": 0.47, "0": null}, "formation_energy_with_fermi_level_in_mid_gap_eV": 0.74, "growth_for_these_energies": {"favours_the_defect": "most", "chemical_potentials_from_elements_at_0_K_eV": {"Mn": -0.76}, "in_equilibrium_with": ["elemental Cd", "solid MnS from the Materials Project"]}, "unpaired_electrons": {"+2": 5, "+1": 4}, "capture_of_a_carrier": {"charge_before": 1, "captures": "hole", "zero_phonon_line_eV": 1.96, "relaxation_energy_eV": 0.61, "mean_phonon_energy_meV": 14, "huang_rhys_factor": 42.4, "classical_barrier_to_nonradiative_capture_eV": 0.75, "emission_peak_if_radiative_eV": 1.35, "emission_width_at_300_K_eV": 0.42}}, "bader_charges": {"method": "Bader's partition of r²SCAN+rVV10's density in our DFT code, on VASP's structures and spins, in units of e. They are usually much smaller than formal charges.", "by_the_cell's_charge": {"+2": {"guest": 1.23, "nearest_neighbours": [{"element": "S", "count": 4, "mean_charge": -1.0, "in_the_perfect_crystal": -0.94}]}, "+1": {"guest": 0.82, "nearest_neighbours": [{"element": "S", "count": 3, "mean_charge": -1.0, "in_the_perfect_crystal": -0.94}]}}}, "second_code": {"method": "Our DFT code repeated the stable states in r²SCAN+rVV10 as single points on VASP's structures and spins, with its own PAW files and its own energies of the elements. It then searched each for a lower electronic state, with the spin free and the atoms held. The structures, the band edges, any change in a larger supercell and any hydrogen-like estimate are taken from the first calculation, so those aren't checked.", "levels_above_valence_band": {"(+2/+1)": {"VASP_eV": 1.96, "dft_eV": 1.96, "difference_as_percent_of_the_gap": -0.1}}, "formation_energy_from_the_elements_in_mid_gap": {"VASP_eV": 0.02, "dft_eV": -0.02}, "search_by_charge": {"+2": "It found no state more than 0.05 eV lower.", "+1": "It found no state more than 0.05 eV lower."}}}, "HSE06": {"method": {"name": "HSE06 supercell at one k-point, with the atoms relaxed from where r²SCAN+rVV10 left them after a search in PBEsol, and also from where the other hybrid did, and corrected for its size, with r²SCAN+rVV10's changes of energy in a larger supercell of 96 atoms", "program": "Our DFT code, after the semilocal runs in VASP 6.6.1, with our own scripts for the search, the relaxations and the size correction", "known_error": "As it's run here, against 9 measured levels of interstitials (all in Si or Ge), this method was 0.13 eV off on average, or 12% of the gap (28% at worst), where guessing mid-gap is 26% off. Any that it didn't find in the gap (2) count as at its edge. That missed our pass mark, since it lacked over a fifth of the levels. It gave no value for 1 more. The tests of the method as it's run here weren't blind: the calculation, and our rules for which values count, were refined after results on those cases had been seen, though nothing was fitted to them."}, "values": {"host_band_gap_eV": 2.23, "stable_charges": null, "transition_levels": [{"charges": "+2/+1", "above_valence_band_eV": null, "below_conduction_band_eV": null}, {"charges": "+1/0", "above_valence_band_eV": null, "below_conduction_band_eV": null}]}}, "DD-RSH-CAM": {"method": {"name": "DD-RSH-CAM supercell at one k-point, with the atoms relaxed from where r²SCAN+rVV10 left them after a search in PBEsol, and also from where the other hybrid did, and corrected for its size, with r²SCAN+rVV10's changes of energy in a larger supercell of 96 atoms", "program": "Our DFT code, after the semilocal runs in VASP 6.6.1, with our own scripts for the search, the relaxations and the size correction", "known_error": "As it's run here, against 9 measured levels of interstitials (all in Si or Ge), this method was 0.23 eV off on average, or 20% of the gap (54% at worst), and mostly too high, where guessing mid-gap is 26% off. Any that it didn't find in the gap (2) count as at its edge. That missed our pass mark, since it lacked over a fifth of the levels. It gave no value for 1 more. The tests of the method as it's run here weren't blind: the calculation, and our rules for which values count, were refined after results on those cases had been seen, though nothing was fitted to them."}, "values": {"host_band_gap_eV": 2.81, "stable_charges": null, "transition_levels": [{"charges": "+2/+1", "above_valence_band_eV": null, "below_conduction_band_eV": null}, {"charges": "+1/0", "above_valence_band_eV": null, "below_conduction_band_eV": null}]}}}, "agreement": "This defect has settled charges or levels only in r²SCAN+rVV10, so no other functional confirms them.", "formation_energy_from_the_elements_in_mid_gap": {"about": "The guest comes from its element at 0 K, and any atom that it replaces returns to its own, so no compound limits their chemical potentials. The Fermi level is in the middle of HSE06's gap, and each method has its own lowest charge there. The elements have r²SCAN's structures and magnetic orders in each method, but for weak moments and moves worth under 0.05 eV, and any change that r²SCAN found in a larger supercell is added in each. Unless it's noted otherwise, the r²SCAN and rev-vdW-DF2 values are VASP's, shifted by our DFT code's difference from it on single points in r²SCAN. The HSE06 value comes from the same code and supercells as its levels, with no dispersion forces. The rev-vdW-DF2 value comes from single points in VASP on r²SCAN's structures and spins, at each charge within 0.5 eV of the lowest in r²SCAN. HSE06's and rev-vdW-DF2's formation energies haven't been checked against measurements.", "r²SCAN+rVV10": {"program": "VASP, shifted towards our DFT code", "charge": 2, "energy_eV": -0.02}, "HSE06": {"no_value": "It isn't settled in this method."}, "rev-vdW-DF2": {"program": "VASP, shifted towards our DFT code", "charge": 2, "energy_eV": 0.81}, "agreement": {"on_the_sign": "too near zero to tell", "spread_eV": 0.83, "spread_as_percent_of_the_mean_size": 200}}, "explaining_quantities": {"about": "These are for the first supercell, and the charges that came out stable, except those whose energy is only an estimate. Each functional relaxes from the last one's structure, and stops once it's predicted to gain under 8 meV more (16 in r²SCAN, after its first step), so distances may be a few hundredths of an Å off its own minimum, or still the last one's. One k-point can split bonds that should be equal, by as much as 6% for a soft centre in a narrow gap, and so a splitting of that size doesn't show a real distortion. A guest's move off its site may be false too. Orbitals are Kohn–Sham ones at the supercell's one k-point, which misses the band edges, and count from that functional's own valence-band top with no correction for the cell's charge, so they aren't transition levels. The nearest atoms needn't all be bonded.", "host_band_edges_on_r²SCAN+rVV10's_structure_with_the_mean_potentials_aligned": {"r²SCAN+rVV10": {"valence_band_top_eV": 0.0, "conduction_band_bottom_eV": 1.6}, "HSE06": {"valence_band_top_eV": -0.38, "conduction_band_bottom_eV": 1.85}}, "host_static_permittivity_in_r²SCAN_principal_values": [8.5, 8.5, 9.1], "r²SCAN+rVV10": {"moments_and_shares": "within VASP's atomic spheres", "by_charge": {"+2": {"nearest_atoms_Å": {"S": [2.45, 2.46, 2.52, 2.92], "Cd": [3.03, 3.04]}, "largest_move_of_a_host_atom_Å": 0.35, "the_cell's_moment_μB": 5, "moment_on_the_guest_μB": 4.39, "highest_filled_orbital": {"eV": -0.24, "percent_on_the_guest": 4}, "lowest_empty_orbital": {"eV": 2.32, "percent_on_the_guest": 4}}, "+1": {"nearest_atoms_Å": {"S": [2.35, 2.35, 2.38], "Cd": [2.88, 2.92, 2.93]}, "largest_move_of_a_host_atom_Å": 0.26, "the_cell's_moment_μB": 4, "moment_on_the_guest_μB": 3.83, "highest_filled_orbital": {"eV": 1.81, "percent_on_the_guest": 64}, "lowest_empty_orbital": {"eV": 2.42, "percent_on_the_guest": 4}}}}, "HSE06": {"moments_and_shares": "Hirshfeld's and Voronoi's, in our DFT code", "by_charge": {"+2": {"is_settled": false, "nearest_atoms_Å": {"S": [2.47, 2.47, 2.53, 2.93], "Cd": [3.03, 3.03]}, "largest_move_of_a_host_atom_Å": 0.35, "the_cell's_moment_μB": 5, "moment_on_the_guest_μB": 4.54, "highest_filled_orbital": {"eV": -0.27, "percent_on_the_guest": 1}, "lowest_empty_orbital": {"eV": 2.96, "percent_on_the_guest": 4}}}}, "DD-RSH-CAM": {"moments_and_shares": "Hirshfeld's and Voronoi's, in our DFT code", "by_charge": {"+2": {"is_settled": false, "nearest_atoms_Å": {"S": [2.62, 2.62, 2.62, 2.85, 2.85, 2.86], "Cd": [3.01, 3.02, 3.02]}, "largest_move_of_a_host_atom_Å": 0.45, "the_cell's_moment_μB": 5, "moment_on_the_guest_μB": 4.69, "highest_filled_orbital": {"eV": -0.28, "percent_on_the_guest": 0}, "lowest_empty_orbital": {"eV": 3.6, "percent_on_the_guest": 2}}}}}, "structure": {"host": {"relaxed_in": "r²SCAN+rVV10", "relaxed_by": "our DFT code", "cell": {"a": 4.144, "c": 6.736}, "sites": [["Cd", "2b", "1/3", "2/3", 0], ["S", "2b", "1/3", "2/3", 0.3768]], "starting_structure": "a measured one from the Crystallography Open Database"}, "defect_in_r²SCAN+rVV10": {"supercell_vectors_Å": [[8.287, 0.0, -6.736], [-4.144, 7.177, -6.736], [4.144, 7.177, 6.736]], "the_16_nearest_atoms_from_the_guest_by_charge_Å": {"+2": [["S", 1.87, -1.2, 1.05], ["S", -0.12, 2.22, 1.05], ["S", -2.0, -1.16, 1.01], ["S", 1.76, 1.04, -2.08], ["Cd", -0.24, 2.59, -1.57], ["Cd", 2.15, -1.47, -1.58], ["Cd", -2.35, -1.37, -1.58], ["Cd", 2.09, 1.21, 2.08], ["S", -0.12, -2.43, -2.19], ["S", -2.2, 1.1, -2.18], ["Cd", -0.09, -2.59, 2.06], ["Cd", -2.32, 1.21, 2.05], ["Cd", 3.9, 2.28, -1.37], ["S", 4.08, 2.36, 1.15], ["S", -0.11, -4.9, 1.15], ["Cd", -0.13, -4.85, -1.38]], "+1": [["S", -0.04, 2.32, 0.38], ["S", 1.99, -1.19, 0.36], ["S", -2.04, -1.18, 0.36], ["Cd", 2.19, 1.25, 1.4], ["Cd", -0.02, -2.57, 1.39], ["Cd", -2.25, 1.26, 1.38], ["Cd", -0.07, 2.31, -2.23], ["Cd", 2.0, -1.21, -2.25], ["Cd", -2.1, -1.23, -2.24], ["S", 2.04, 1.18, -3.06], ["S", -2.15, 1.16, -3.06], ["S", -0.04, -2.45, -3.06], ["S", 2.04, 1.15, 3.87], ["S", -2.13, 1.18, 3.86], ["S", -0.07, -2.44, 3.86], ["S", 4.14, 2.38, 0.37]]}}}, "notes": {"on all the methods": ["Charges from +3 to +1 were calculated, in a supercell of 48 atoms whose images lie 10.7 Å apart. There, at one mean-value k-point, away from Γ, VASP relaxed 68 defect structures with PBEsol, and then, with r²SCAN+rVV10, the best at each charge that the defect held. A relaxation stops, often at its first step in the second functional, once it is predicted to gain under 4 meV more in the first or 8 meV in the second (16 after its first step), and that gain is counted. One that runs out of steps may have up to 50 meV left. The size correction (after Kumagai and Oba) uses a static permittivity of 8.5 to 9.1 by axis. Of the structures in PBEsol, 40 began from random places, at charges of +2 and +1. An earlier best structure at each such charge was also relaxed further in PBEsol, towards a tolerance of 0.2 meV. Where PBEsol left other forms near the best there, the lowest few were relaxed in r²SCAN+rVV10 too. Last, two in PBEsol began from the best structure of a nearby charge. That stage found no clearly lower state that is counted. Since the first supercell's size can decide between close structures, three more of them, at a charge of +2, were relaxed in r²SCAN+rVV10 in a larger one too. No clearly lower state came of that.", "Only its likeliest places and some random ones were calculated, so a lower one may have been missed.", "A guest that takes a host atom's site, and leaves that atom between the others, can count as this defect too, but the search often misses such forms. The values aren't compared with those of the two as separate defects, which may cost less.", "Only the nearest neighbours are listed, so longer bonds may be left out.", "Every value leaves out spin–orbit coupling, which in r²SCAN+rVV10 hardly changes the host's gap.", "The host was relaxed with its symmetry kept. On a coarser k-mesh that both codes took, VASP's gap with the supercell's PAW files differs from our DFT code's in HSE06 by −0.007 eV (−0.3%), and in DD-RSH-CAM by +0.011 eV (+0.4%).", "DD-RSH-CAM's share of exact exchange comes from the electronic permittivity in r²SCAN, and wasn't made self-consistent. Fitted to the screening in the random-phase approximation on r²SCAN's bands, its inverse range is 1.25 Å⁻¹.", "The search can still miss a lower structure. In 91 settled defects of a random sample, twelve further random starting structures at each charge that they held lowered the least energy at some Fermi level by over 0.1 eV in 11, in r²SCAN's first supercell. The median of those falls was 0.4 eV (17% of the gap), and the largest 1.9 eV. Counting unstable charges too, 27 of 424 states fell by over 0.1 eV. This record's search had one more round than was tested there, and how often that still misses a structure wasn't measured.", "To scale any error here, 0.1 eV is 4.5% of this crystal's gap in HSE06. The tests and other runs of ours that the methods' notes cite mostly used earlier builds of the programs."], "on r²SCAN+rVV10": ["Aligned by the mean electrostatic potential, HSE06's valence-band top lies 0.38 eV below r²SCAN+rVV10's, and its conduction-band bottom 0.26 eV above r²SCAN+rVV10's, whose gap is 1.60 eV with the supercell's settings. Unless it is said below, a deep level stays put while those edges move, so its depth changes by that edge's shift.", "With r²SCAN+rVV10, VASP also relaxed the states that are stable or nearly so in a larger supercell, of 96 atoms whose images lie 13.5 Å apart, and corrected them likewise. That changed their energies by +0.08 eV at +2 and −0.01 eV at +1. The results include those changes, while the structures and the relaxation that follows a capture are the first cell's. Any other charge takes the change of the nearest one that was repeated. Counting from the valence-band top, the first cell alone gave (+2/+1) at 2.05 eV; (+1/0) not settled.", "The level (+1/0) isn't given: a further electron may well be held like the one before it, but this method can't show how deeply. It isn't known whether the defect can turn negative.", "At a charge of +2, with five unpaired electrons and 95% of the atoms' spin on one Mn, it has 4 S at 2.45 to 2.92 Å. At a charge of +1, with four unpaired electrons and 94% of the atoms' spin on one Mn, it has 3 S at 2.35 to 2.38 Å.", "From its element at 0 K, whatever else that would form, it costs 0.76 eV less.", "At a charge of +1 the defect can capture a hole from the valence-band top, which frees 1.96 eV. The atoms then move, by 9.8 amu^½ Å in mass-weighted distance, and give 0.61 eV to phonons, so the emission peaks at 1.35 eV. Of that relaxation, 0.16 eV is the correction for the cell's size, mostly for the ions' polarisation beyond it. The motion and its forces are only those within the cell. By the forces that set off that motion, the phonons' mean energy is 14 meV, and so the Huang–Rhys factor is 42. That makes the band 0.22 eV wide at half its height in the cold, and 0.42 eV at 300 K. The two states' parabolas cross 0.75 eV up, which is the classical barrier to capture without light. Any error in HSE06's gap passes into these energies. Stiff modes rule the phonons' mean energy, so the Huang–Rhys factor is a lower bound. This isn't the light of a transition within Mn's own d or f shells, which wasn't calculated. In our tests of an earlier version of this method in GaN, emission peaks were 0.15 to 0.9 eV too low, or 4 to 26% of its gap.", "Where Mn has a partly filled d or f shell, its levels are less sure, since r²SCAN misplaces such a shell.", "These numbers aren't settled, and are only for information. With the Fermi level at the valence-band top, the formation energy came out at 2.67 eV or less at a charge of 0. A bound isn't a run's energy, but that of the next charge with a weakly bound carrier added.", "With the Fermi level less than 0.75 eV above the valence-band top its energy is below zero, so it would form until it had pushed the Fermi level back.", "The chemical potentials rest on energies at 0 K in r²SCAN+rVV10, by our DFT code, of the elements, the host and any competing phases, each relaxed within its symmetry and searched for lower magnetic states in small cells. Those phases were picked from lists of known and predicted crystals by earlier calculations and learned potentials' estimates, so one may have been missed. Unmeasured cells that seem to be only the host with a little of the guest weren't counted."], "on HSE06": ["Our DFT code then relaxed the perfect cell and three of the defect's structures in HSE06, on the same lattice but without dispersion forces. The perfect cell's atoms hardly moved. The valence-band top and the gap of 2.23 eV are HSE06's by our DFT code for the crystal's own cell, whose atoms were relaxed likewise, but on a k-mesh and with its symmetry kept. That hardly changed the gap.", "At each structure's end our DFT code searched for a lower electronic state, with the net spin free. The atoms were held in that search, so it can miss a state that is lower only once they have moved. For the states that count it found none more than 0.03 eV lower.", "At a charge of +2 the defect was also relaxed from the structure and spin that it has in DD-RSH-CAM, which gave no clearly lower state that it holds tightly.", "With r²SCAN+rVV10, VASP also relaxed the states that are stable or nearly so in a larger supercell, of 96 atoms whose images lie 13.5 Å apart, and corrected them likewise. That changed their energies by +0.08 eV at +2 and −0.01 eV at +1. HSE06 wasn't run in that cell, and its energies at those charges are given the same changes. Any other charge takes the change of the nearest one that was repeated.", "As the Fermi level rises through the gap, the defect's charge seems to go from +2 to +1, then 0. (+2/+1) isn't settled: at a charge of +1, a further electron may well be held like the one before it, but this method can't show by how much. (+1/0) isn't settled: at a charge of +1, a further electron may well be held like the one before it, but this method can't show by how much. It isn't known whether the defect can turn negative.", "Counting from the valence-band top, the study from r²SCAN+rVV10's energies, in the same gap, has (+2/+1) at 1.96 eV; (+1/0) not settled.", "At a charge of +2, with five unpaired electrons and 91% of the atoms' spin on one Mn, it has 4 S at 2.47 to 2.93 Å.", "The defect's own relaxation in HSE06 gained 0.02 eV at +2 and 0.01 eV at +1.", "Where Mn has a partly filled d or f shell, its levels are less sure, since its starting structures and spins come from semilocal functionals, and a hybrid too can misplace such a shell.", "These further numbers aren't settled. By HSE06's own states, at +2 and +1, (+2/+1) lies 0.02 eV inside the conduction band."], "on DD-RSH-CAM": ["Our DFT code then relaxed the perfect cell and four of the defect's structures in DD-RSH-CAM, on the same lattice but without dispersion forces. The perfect cell's atoms hardly moved. The valence-band top and the gap of 2.81 eV are DD-RSH-CAM's by our DFT code for the crystal's own cell, whose atoms were relaxed likewise, but on a k-mesh and with its symmetry kept. That hardly changed the gap. DD-RSH-CAM's share of exact exchange falls from 100% at short range to 18% at long range, which is the inverse of the crystal's electronic permittivity, and is half way between at 0.4 Å.", "At each structure's end our DFT code searched for a lower electronic state, with the net spin free. The atoms were held in that search, so it can miss a state that is lower only once they have moved. For the states that count it found none more than 0.03 eV lower.", "At a charge of +2 the defect was also relaxed from the structure and spin that it has in HSE06, which gave no clearly lower state that it holds tightly. At a charge of +1 the defect was also relaxed from the structure and spin that it has in HSE06, which gave no clearly lower state that it holds tightly.", "With r²SCAN+rVV10, VASP also relaxed the states that are stable or nearly so in a larger supercell, of 96 atoms whose images lie 13.5 Å apart, and corrected them likewise. That changed their energies by +0.08 eV at +2 and −0.01 eV at +1. DD-RSH-CAM wasn't run in that cell, and its energies at those charges are given the same changes. Any other charge takes the change of the nearest one that was repeated.", "As the Fermi level rises through the gap, the defect's charge seems to go from +2 to +1, then 0. (+2/+1) isn't settled: at a charge of +1, a further electron may well be held like the one before it, but this method can't show by how much. (+1/0) isn't settled: at a charge of +1, a further electron may well be held like the one before it, but this method can't show by how much. It isn't known whether the defect can turn negative.", "Counting from the valence-band top, the study from r²SCAN+rVV10's energies, in HSE06's gap of 2.2 eV, has (+2/+1) at 1.96 eV; (+1/0) not settled. That puts (+2/+1) 0.26 eV below HSE06's conduction-band bottom.", "At a charge of +2, with five unpaired electrons and 94% of the atoms' spin on one Mn, it has 6 S at 2.62 to 2.86 Å and 3 Cd at 3.02 Å.", "In DD-RSH-CAM some of the charge is in a band at a charge of +1, so that state is left out.", "The defect's own relaxation in DD-RSH-CAM gained 0.11 eV at +2.", "Where Mn has a partly filled d or f shell, its levels are less sure, since its starting structures and spins come from semilocal functionals, and a hybrid too can misplace such a shell.", "These further numbers aren't settled. A state at a charge of +1 isn't counted, since some of the charge is in a band. If it is counted, then by DD-RSH-CAM's own states, at +2 and +1, (+2/+1) lies 0.01 eV below the conduction-band bottom. The energy of so spread an electron depends on the cell. At its one k-point, the perfect crystal's lowest empty level lies 0.98 eV above the conduction-band bottom, and the electron gains up to 0.31 eV by exchange with itself."]}, "run_times": ["HSE06 single point, with a search for lower states, in our DFT code (48 atoms): 313 s on 8 vCPUs (Intel Xeon).", "HSE06 relaxation, with a search for lower states, in our DFT code, 4 runs (48 to 49 atoms): 149 to 980 s each on 8 vCPUs (AMD EPYC, Intel Xeon).", "HSE06 band edges of the host in our DFT code (4 atoms): 19 s on 16 vCPUs (Intel Xeon).", "HSE06 relaxation of the host's own cell in our DFT code (4 atoms): 7 s on 8 vCPUs (AMD EPYC).", "DD-RSH-CAM single point, with a search for lower states, in our DFT code (48 atoms): 249 s on 8 vCPUs (AMD EPYC).", "DD-RSH-CAM relaxation, with a search for lower states, in our DFT code, 6 runs (48 to 49 atoms): 168 to 4,247 s each on 8 vCPUs (AMD EPYC, Intel Xeon).", "DD-RSH-CAM band edges of the host in our DFT code (4 atoms): 16 s on 16 vCPUs (Intel Xeon).", "DD-RSH-CAM relaxation of the host's own cell in our DFT code (4 atoms): 24 s on 8 vCPUs (Intel Xeon).", "HSE06 single point of a reference in our DFT code (29 atoms): 716 s on 8 vCPUs (AMD EPYC).", "r²SCAN+rVV10 single point, with a search for lower states, in our DFT code, 3 runs (48 to 49 atoms): 127 to 160 s each on 8 vCPUs (Intel Xeon).", "r²SCAN+rVV10 single point of a reference in our DFT code (29 atoms): 79 s on 8 vCPUs (AMD EPYC)."]}